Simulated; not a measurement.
{"formula": "VMoO5", "space_group": "P4/n", "property": "the paramagnet's gap, local moments and mass enhancement, from its d electrons' repulsion", "method": {"name": "DFT+DMFT, starting from the crystal as relaxed in r²SCAN+U+rVV10 (U = 1 eV on V and 2.7 eV on Mo)", "program": "w2dynamics 1.1.5; Quantum ESPRESSO 7.5; TRIQS 4.0.2", "settings": {"double_counting": "following", "bands": "pbesol", "kelvin": 600, "anion_u": true}, "run_in": "PBEsol+DMFT at 600 K", "by_quantity": ["band gap: PBEsol+DMFT at 600 K, paramagnetic"], "in_general": "Dynamical mean-field theory solves open d shells' density–density repulsion by quantum Monte Carlo, without magnetic order, spin–orbit coupling or correlations between atoms. It starts from DFT, with a fixed U lowering anions' p levels. U is from linear response (±0.5 eV), and J 70% of the atom's. Gaps are mostly within 1 eV of measurement (Fe₂O₃'s is nearly doubled), γ within about threefold. Some Mott insulators stay metallic. This calculation starts from PBEsol's bands. In our tests its gaps on r²SCAN's and PBEsol's bands differed by up to about 0.8 eV, either way. On r²SCAN's its γ was lower in 9 of 10 metals, typically by 15%, and so further below measurement in 8. On r²SCAN's bands over a third of the high-spin oxides of Mn, Fe and Co didn't settle, and so got no values. On PBEsol's, the fluoride MnF₂'s gap is 2 to 4 eV too narrow. Quantum ESPRESSO gives the bands and U. TRIQS gives the orbitals and lattice sums, and w2dynamics the Monte Carlo, which TRIQS repeats. Our own scripts run the loop, fit the self-energy, and derive gaps, masses and γ.", "caveats": ["A broad band may give none, though it holds many states. The gap is found from a self-energy that is continued from imaginary frequencies, so gaps that differ by under about 0.4 eV may differ only by noise.", "Hund's coupling, the double counting and the use of a U on anions were chosen here to suit measured gaps, masses and heat capacities, perhaps including this crystal's."]}, "values": {"paramagnet's_state_by_DMFT_(insulator_semimetal_bad_metal_damped_metal_or_Fermi_liquid)": "insulator", "paramagnet's_gap_by_DMFT_in_eV": 0.8, "magnetic_ions'_share_of_the_states_at_the_poorer_edge_of_the_gap_by_DMFT_taken_as_0_if_there_is_no_gap_or_a_wide_band_sets_it_in_%": 44, "mass_enhancement_by_DMFT": null, "electronic_heat_capacity_coefficient_γ_by_DMFT_per_formula_unit_in_mJ/(mol_K²)": null, "paramagnet's_largest_lasting_local_moment_along_one_axis_by_DMFT_in_μB": 1.0, "largest_instantaneous_local_moment_along_one_axis_by_DMFT_in_μB": 1.61}, "structure": {"origin_choice": 2, "cell": {"a": 6.552, "c": 4.127}, "sites": [["V", "2c", 0.25, 0.25, 0.3434], ["Mo", "2a", 0.25, 0.75, 0], ["O", "2c", 0.25, 0.25, 0.7325], ["O", "8g", 0.0367, 0.6911, 0.7563]], "relaxed_in": "r²SCAN+U+rVV10 (U = 1 eV on V and 2.7 eV on Mo)", "starting_structure": "a measured one from the Crystallography Open Database"}, "notes_on_the_results": {"notes": ["DFT+DMFT of the paramagnet at 600 K, by w2dynamics and TRIQS on Quantum ESPRESSO's PBEsol bands without spin. The p levels are lowered by a fixed U, from linear response in other compounds: 8 eV on O. The d shells have U from linear response and J at 70% of the free atom's: 6.0 and 0.64 eV for V. Those of Mo have too few states just above or just below the Fermi level to count as open, and were left as bands.", "The paramagnet is an insulator, with a gap of 0.8 eV, where the bands have none. In their nearest 0.5 eV, the main bodies of states are 79% V d on the filled side and 44% V d on the empty one.", "V's d shell holds 2.77 electrons with its share of the bonds (2.89 in the bands), and that number fluctuates by ±0.92. Electrons in each orbital (x lies along a, and z at right angles to a and b): dxy 0.99; dxz and dyz 0.45 × 2; dx²−y² 0.36; dz² 0.51.", "V's moment is 1.61 μB at any instant, as a root mean square along one axis, and 0.95 μB of that lasts rather than being screened. Its d states peak at about −5.1, −0.5, +1.3 and +4.6 eV from the middle of the gap. Peaks that lie over 1 eV away are rough, and may merge. A broad band may give none, though it holds many states. The gap is found from a self-energy that is continued from imaginary frequencies, so gaps that differ by under about 0.4 eV may differ only by noise."]}, "run_times": {"this_calculation": ["Quantum ESPRESSO, DFPT@PBEsol linear-response Hubbard U with its ground state (14 atoms, 1 perturbed atom, coarse k- and q-meshes): 3.2 min on 16 vCPUs (AMD EPYC)."]}}